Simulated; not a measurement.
{"formula": "Li2CdSiS4", "space_group": "Pmn2_1", "property": "point defect", "of": {"defect": "Mg on Li's site"}, "method": {"name": "HSE06 supercell at one k-point, with the atoms held where r²SCAN left them after a search in PBEsol, and corrected for its size", "program": "VASP 6.6.1, with our DFT code for the band gap and the permittivities, and pydefect 0.10.1 for the correction"}, "notes": ["Charges from +1 to −1 were calculated, in a supercell of 64 atoms whose images lie 12.0 Å apart. There, at one mean-value k-point, away from Γ, VASP relaxed eleven defect structures with PBEsol, and then, with r²SCAN, the best at each charge that the defect held. A relaxation stops, often at its first step in the second functional, once it is predicted to gain under 4 meV more in the first or 8 meV in the second, and that gain is counted. One that runs out of steps may have up to 50 meV left. The size correction (after Kumagai and Oba) uses a static permittivity of 6.3 to 8.1 by axis.", "This Mg has its usual valence at a charge of +1, so at −1 the last electrons may be trapped on the host's atoms beside it, or lie in its own 3s shell. Only the nearest neighbours are listed, so longer bonds may be left out.", "The remaining notes are on the crystal's structure and ground state.", "The gap in r²SCAN is typically 20 to 30% too narrow, by our tests."], "caution": "Some of these results are doubtful; see the notes after them.", "values": {"host_band_gap_eV": 3.87, "stable_charges": null, "transition_levels": [{"charges": "+1/-1", "above_valence_band_eV": null, "below_conduction_band_eV": null}]}, "structure": {"cell": {"a": 7.662, "b": 6.801, "c": 6.342}, "sites": [["Li", "4b", 0.2457, 0.1702, 0], ["Cd", "2a", 0, 0.3554, 0.4998], ["Si", "2a", 0, 0.6756, 1.0006], ["S", "2a", 0, 0.3761, 0.903], ["S", "2a", 0, 0.6947, 0.3361], ["S", "4b", 0.223, 0.8282, 0.8825]], "relaxed_in": "r²SCAN", "starting_structure": "a calculated one from the Open Quantum Materials Database"}, "ground_state": {"method": "r²SCAN", "program": "our DFT code", "energy_above_hull_meV_per_atom": 0, "magnetic_order": "none"}, "notes_on_the_results": {"notes": ["VASP then ran HSE06 on three of the defect's structures and on the perfect cell, with the atoms held. Those are the states that were stable in r²SCAN or might become so, and the hybrid hasn't tested any other charge. The valence-band top is the perfect cell's highest level, moved by r²SCAN's step from its k-point to the true top, and the gap of 3.9 eV is HSE06's by our DFT code.", "As the Fermi level rises through the gap, the defect's charge seems to go from +1 to −1. (+1/−1) isn't settled: at a charge of 0, the study in r²SCAN, with self-interaction taken out, traps its electron, and the hybrid binds it less than that study does, and by under 0.6 eV if at all, on a structure from that study. Whatever that state's energy, the charges +1 and −1 cross 3.77 eV above the valence-band top and 0.09 eV below the conduction-band bottom, so the donor level is at least that deep. The charge of −1 may not be stable at all, since the state at a charge of 0 may lie lower.", "Counting from the valence-band top, the study from r²SCAN's energies, in the same gap, has (+1/0) at 3.54 eV. That study's energy at a charge of 0 isn't plain r²SCAN's, whose self-interaction tends to spread a carrier. The trapped electron's energy is taken from its orbital, as calculated in the same structure without that carrier. Not all of that study's levels are settled.", "At a charge of +1, it has 4 S at 2.43 to 2.47 Å, where Li had 4 S at 2.39 to 2.45 Å. At a charge of −1, it has 5 S at 2.48 to 2.62 Å, where Li had 4 S at 2.39 to 2.45 Å, and lies 0.4 Å off the site, and one S atom has moved 1.6 Å towards the defect's site.", "With self-interaction taken out, the study in r²SCAN traps an electron 0.33 eV from the conduction-band bottom, at a charge of 0. Methods can differ by half an eV or more on such a carrier, even on one structure.", "At a charge of −1 the extra electrons spread widely from each of the search's usual starting structures that settled in PBEsol, whose conduction band lies too low. So four distorted starting structures were relaxed again at a k-point where that band lies 0.52 eV higher. The lowest structure that kept those electrons localised was relaxed in r²SCAN at the usual k-point, and kept them there too.", "These further numbers aren't settled. A state at a charge of 0 isn't counted, since a carrier is bound less than in r²SCAN with its self-interaction taken out. If it is counted, then by HSE06's own states, at +1, 0 and −1, (+1/0) lies 0.10 eV inside the conduction band. The energy of so spread an electron depends on the cell. At its one k-point, the perfect crystal's lowest empty level lies 0.47 eV above the conduction-band bottom, and the electron gains up to 0.10 eV by exchange with itself.", "No starting structure put a second electron into the first one's distortion, so a state with two may lie lower than any here, which would deepen its level or add one.", "HSE06 often makes so wide a gap too narrow, by a few tenths of an eV or, in the widest, by over 2 eV, so levels may lie further from one edge or both than is given, and one just inside the true gap may be missed."], "on_the_method": {"known_error": "Twenty donors' levels were 0.13 eV from measured ones on average, but the eight deeper than 0.1 eV were 0.3 off and the worst 1.2."}}, "run_times": {"this_property": ["Our DFT code, r²SCAN single point (16 atoms, 36 k-points): 9 s on 4 vCPUs (AMD EPYC 9R45).", "Our DFT code, HSE06 single point with band energies (16 atoms, 3×3×3 k-mesh, bands at 2 k-points): 56 s on 16 vCPUs (AMD EPYC).", "Our DFT code, r²SCAN single point with band energies (16 atoms, 64 k-points, bands at 4 k-points): 23 s on 4 vCPUs (AMD EPYC).", "Our DFT code, r²SCAN DFPT Γ-point phonons, permittivity and Born charges with their ground state (16 atoms, 36 k-points, further k-points of its own for the field's response): 6 s on one H100 GPU.", "pydefect, finite-size charge corrections, 20 runs: 1 to 3 s each on 4 vCPUs, summing to 43 s.", "Its runs, timed or not, include those on the perfect crystal, and the semilocal search for the defect's structures."]}}